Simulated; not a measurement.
{"formula": "C10H16N2O4", "space_group": "P2_1", "property": "electric field gradients and quadrupole couplings", "method": {"name": "r²SCAN+rVV10", "program": "dft", "known_error": "In our tests on 74 crystals, 83 quadrupole couplings of various elements lay typically 10% from the measured ones, and within 25% four times in five, though small ones can be far off."}, "notes": ["The gradients are for atoms at rest. Vzz is the tensor's principal value of largest size. A coupling is the size of eQVzz/h, for the isotope's tabulated quadrupole moment Q (Stone, IAEA, INDC(NDS)-0833, 2021). A site's number counts its element's sites in the structure's order.", "Our tests had no ²H, and no ¹⁴N in a molecule. Where water or a CH₃, NH₃ or NH₄ group turns, a measured coupling is an average, and can be far smaller.", "The remaining notes are on the crystal's structure and ground state.", "In a crystal of molecules, the gap in r²SCAN+rVV10 was typically 35 to 45% narrower than by G₀W₀ in our tests."], "caution": "Some of these results are doubtful; see the notes after them.", "values": {"sites": {"C1": {"Vzz_1e21_V_per_m2": 3.87, "asymmetry": 0.08}, "C2": {"Vzz_1e21_V_per_m2": 2.8, "asymmetry": 0.14}, "C3": {"Vzz_1e21_V_per_m2": 3.11, "asymmetry": 0.06}, "C4": {"Vzz_1e21_V_per_m2": 3.73, "asymmetry": 0.14}, "C5": {"Vzz_1e21_V_per_m2": 2.88, "asymmetry": 0.18}, "C6": {"Vzz_1e21_V_per_m2": 2.72, "asymmetry": 0.41}, "C7": {"Vzz_1e21_V_per_m2": 0.99, "asymmetry": 0.26}, "C8": {"Vzz_1e21_V_per_m2": 3.2, "asymmetry": 0.34}, "C9": {"Vzz_1e21_V_per_m2": 2.93, "asymmetry": 0.16}, "C10": {"Vzz_1e21_V_per_m2": 2.9, "asymmetry": 0.05}, "H1": {"Vzz_1e21_V_per_m2": 2.56, "asymmetry": 0.05, "isotope": "2H", "quadrupole_coupling_size_MHz": 0.177, "highest_NQR_line_MHz": 0.135}, "H2": {"Vzz_1e21_V_per_m2": 2.78, "asymmetry": 0.09, "isotope": "2H", "quadrupole_coupling_size_MHz": 0.192, "highest_NQR_line_MHz": 0.148}, "H3": {"Vzz_1e21_V_per_m2": 2.74, "asymmetry": 0.08, "isotope": "2H", "quadrupole_coupling_size_MHz": 0.189, "highest_NQR_line_MHz": 0.146}, "H4": {"Vzz_1e21_V_per_m2": 2.55, "asymmetry": 0.05, "isotope": "2H", "quadrupole_coupling_size_MHz": 0.176, "highest_NQR_line_MHz": 0.134}, "H5": {"Vzz_1e21_V_per_m2": 2.79, "asymmetry": 0.04, "isotope": "2H", "quadrupole_coupling_size_MHz": 0.193, "highest_NQR_line_MHz": 0.146}, "H6": {"Vzz_1e21_V_per_m2": 2.56, "asymmetry": 0.05, "isotope": "2H", "quadrupole_coupling_size_MHz": 0.177, "highest_NQR_line_MHz": 0.135}, "H7": {"Vzz_1e21_V_per_m2": 2.82, "asymmetry": 0.03, "isotope": "2H", "quadrupole_coupling_size_MHz": 0.195, "highest_NQR_line_MHz": 0.148}, "H8": {"Vzz_1e21_V_per_m2": 2.88, "asymmetry": 0.06, "isotope": "2H", "quadrupole_coupling_size_MHz": 0.199, "highest_NQR_line_MHz": 0.152}, "H9": {"Vzz_1e21_V_per_m2": 2.84, "asymmetry": 0.07, "isotope": "2H", "quadrupole_coupling_size_MHz": 0.196, "highest_NQR_line_MHz": 0.151}, "H10": {"Vzz_1e21_V_per_m2": 2.75, "asymmetry": 0.08, "isotope": "2H", "quadrupole_coupling_size_MHz": 0.19, "highest_NQR_line_MHz": 0.147}, "H11": {"Vzz_1e21_V_per_m2": 2.9, "asymmetry": 0.05, "isotope": "2H", "quadrupole_coupling_size_MHz": 0.2, "highest_NQR_line_MHz": 0.153}, "H12": {"Vzz_1e21_V_per_m2": 2.52, "asymmetry": 0.07, "isotope": "2H", "quadrupole_coupling_size_MHz": 0.174, "highest_NQR_line_MHz": 0.134}, "H13": {"Vzz_1e21_V_per_m2": 2.79, "asymmetry": 0.03, "isotope": "2H", "quadrupole_coupling_size_MHz": 0.193, "highest_NQR_line_MHz": 0.146}, "H14": {"Vzz_1e21_V_per_m2": 3.48, "asymmetry": 0.16, "isotope": "2H", "quadrupole_coupling_size_MHz": 0.24, "highest_NQR_line_MHz": 0.19}, "H15": {"Vzz_1e21_V_per_m2": 2.88, "asymmetry": 0.05, "isotope": "2H", "quadrupole_coupling_size_MHz": 0.199, "highest_NQR_line_MHz": 0.152}, "H16": {"Vzz_1e21_V_per_m2": 2.91, "asymmetry": 0.05, "isotope": "2H", "quadrupole_coupling_size_MHz": 0.201, "highest_NQR_line_MHz": 0.153}, "O1": {"Vzz_1e21_V_per_m2": 21.4, "asymmetry": 0.79, "isotope": "17O", "quadrupole_coupling_size_MHz": 13.2, "highest_NQR_line_MHz": 3.62}, "O2": {"Vzz_1e21_V_per_m2": 21.4, "asymmetry": 0.8, "isotope": "17O", "quadrupole_coupling_size_MHz": 13.2, "highest_NQR_line_MHz": 3.62}, "O3": {"Vzz_1e21_V_per_m2": -16.2, "asymmetry": 0.98, "isotope": "17O", "quadrupole_coupling_size_MHz": 10.0, "highest_NQR_line_MHz": 2.66}, "O4": {"Vzz_1e21_V_per_m2": 21.6, "asymmetry": 0.81, "isotope": "17O", "quadrupole_coupling_size_MHz": 13.3, "highest_NQR_line_MHz": 3.64}, "N1": {"Vzz_1e21_V_per_m2": 2.39, "asymmetry": 0.9, "Vzz_axis": "at 85° to the line to its nearest atom, an H", "isotope": "14N", "quadrupole_coupling_size_MHz": 1.18, "highest_NQR_line_MHz": 1.15}, "N2": {"Vzz_1e21_V_per_m2": -0.164, "asymmetry": 0.42, "Vzz_axis": "at 88° to its shortest bond (to O)", "isotope": "14N", "quadrupole_coupling_size_MHz": 0.081, "highest_NQR_line_MHz": 0.069}}}, "structure": {"cell": {"a": 5.451, "b": 6.715, "c": 15.384, "beta": 96.41}, "sites": [["C", "2a", 0.0246, 0, 0.4413], ["C", "2a", 0.0412, 0.3001, 0.1604], ["C", "2a", 0.0578, 0.3841, 0.0788], ["C", "2a", 0.0671, 0.4153, 0.7189], ["C", "2a", 0.1386, 0.8685, 0.9868], ["C", "2a", 0.1723, 0.7003, 0.8223], ["C", "2a", 0.1945, 0.256, 0.7774], ["C", "2a", 0.1885, 0.62, 0.7313], ["C", "2a", 0.3504, 0.7661, 0.9704], ["C", "2a", 0.3669, 0.682, 0.8885], ["H", "2a", 0.03, 0.721, 0.3828], ["H", "2a", 0.0596, 0.9266, 0.5043], ["H", "2a", 0.1143, 0.6153, 0.5552], ["H", "2a", 0.0857, 0.7242, 0.6862], ["H", "2a", 0.12, 0.1092, 0.7598], ["H", "2a", 0.1284, 0.9288, 0.2717], ["H", "2a", 0.1663, 0.2842, 0.8454], ["H", "2a", 0.1255, 0.9371, 0.0499], ["H", "2a", 0.193, 0.3158, 0.2119], ["H", "2a", 0.1959, 0.0629, 0.4234], ["H", "2a", 0.2228, 0.4641, 0.0666], ["H", "2a", 0.2511, 0.3152, 0.6145], ["H", "2a", 0.3928, 0.255, 0.7721], ["H", "2a", 0.4668, 0.7262, 0.6802], ["H", "2a", 0.5047, 0.7519, 0.0211], ["H", "2a", 0.4663, 0.1061, 0.125], ["O", "2a", 0.2168, 0.4898, 0.3726], ["O", "2a", 0.3858, 0.9574, 0.6259], ["O", "2a", 0.434, 0.6015, 0.7097], ["O", "2a", 0.4614, 0.7277, 0.4235], ["N", "2a", 0.0718, 0.3515, 0.6253], ["N", "2a", 0.431, 0.5573, 0.3903]], "relaxed_in": "r²SCAN+rVV10", "starting_structure": "a measured one from the Crystallography Open Database"}, "ground_state": {"method": "r²SCAN+rVV10", "program": "dft", "energy_above_hull_meV_per_atom": 271, "magnetic_order": "none"}, "notes_on_the_results": {"notes": ["By Löwdin's projections, N1's p orbital along the axis of Vzz holds 1.22 electrons, and the two across it 1.37 each on average; N2's p orbital along the axis of Vzz holds 1.16 electrons, and the two across it 0.98 each on average. These counts move charge from anions to cations, so they compare only between sites with like neighbours, and to about 0.03 electron. In our tests an imbalance of under 0.2 electron followed the gradient poorly.", "Where the asymmetry is near 1, Vzz's sign and axis say little.", "The remaining notes are on the crystal's structure and ground state.", "Its volume ends 5% smaller than in the measured structure from which it began. The calculation leaves out thermal and zero-point expansion."]}, "run_times": {"this_property": ["r²SCAN+rVV10 single point with electric field gradients (64 atoms, 72 k-points): 20 s on 16 vCPUs (AMD EPYC).", "r²SCAN+rVV10 single point (64 atoms, 72 k-points): 40 s on 16 vCPUs (AMD EPYC).", "Together these used 16 vCPU-minutes."]}}